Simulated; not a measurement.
{"film": "amorphous SnO₂", "guest": "Al", "method": "Plane-wave PAW DFT in our DFT code, at Γ, in fixed periodic cells with one added atom of the guest. Many starts were proposed by a learned potential, and r²SCAN found every structure here, with a cutoff of 330 eV, coarse grids and a held total spin. Energies are single points at those structures, with a free spin and the program's search for lower electronic states, in r²SCAN, r²SCAN+rVV10 and PBEsol at 570 eV, and in HSE06 and DD-PBE0 at 510 eV. (The cutoffs are smooth, and the program's warnings quote their upper ends, 10% higher.) Another method may prefer another site, spin or path than r²SCAN's. DD-PBE0 is PBE0 with 1/ε∞ of exact exchange, here 0.23. A full shell with a wide gap was tested for a magnetic state only in r²SCAN. There is no spin–orbit coupling, and no thermal or zero-point term. A cell's highest filled and lowest empty Kohn–Sham levels are given where they lie at the guest, shifted for its images, which can put them outside the gap.", "cells": "The film is modelled by 6 periodic cells, with no surface, which were chosen from 8 for a low energy and a wide gap. First the learned potential PET-MAD-S 1.6 quenched them from the melt at a median rate of about 60 K/ps, with springs to keep hot anions from pairing. r²SCAN, in an earlier build of our DFT code, then aged each by keeping whichever of over 100 local disturbances lowered it, and r²SCAN+rVV10 relaxed it to zero stress. This record uses 2 of them.", "check_against_measurements": "We found no measured energy of solution or charge level to check these against. Ten ions' bonds in silica, two silicate glasses and As₂Se₃ were a mean of 3.7% from those in X-ray absorption, and mostly too long, which missed our mark of 3%. The measured ions have compensating charges nearby, which these lack, and six are in a glass of another composition.", "known_errors": "Cells scatter by a median 0.14 eV, and in 10 trials another seed's first search moved the stablest energy by a mean of 0.15 eV (each about 6% of a typical one), and at worst by 0.65 eV. In cells four times as large, 9 energies at charge +1 moved by a mean of 0.02 eV (about 1%), 16 at +2 by 0.10 eV (2%), and 10 at higher charges by 0.25 eV (5%), and at worst by 0.53 eV. About a tenth of charged sites have a potential that is centred away from the guest, and can be further off. VASP's r²SCAN, at the same structures, differed from 21 energies of solution by a mean of 0.04 eV (1.5%). A search twice as hard found a site over 0.1 eV lower for 16 of 81 charges, and ended that much higher for 3. Real films have rarer and deeper sites, and other defects, than a few small cells do, and their density may differ.", "film_alone": {"atoms_in_a_cell": {"O": 70, "Sn": 35}, "density_g_per_cm3": 6.86, "r²SCAN_permittivity_at_Γ_as_a_median_of_three_cells": {"static": 14.66, "optical": 4.26}, "gap_at_Γ_eV": {"r²SCAN": 1.22, "r²SCAN+rVV10": 1.19, "PBEsol": 0.62, "HSE06": 2.26, "DD-PBE0": 2.8}}, "definitions": "An energy of solution is that of moving one atom from its own crystal (fcc Al, relaxed in each semilocal method on a dense mesh), or from the vacuum, to the lowest site found in a cell. Any electrons go to or from the middle of that method's gap. A real contact sets another Fermi level, and each eV higher adds the charge × 1 eV, so a negative energy needn't mean that the metal dissolves. A charge is the whole cell's, and needn't be the guest's oxidation state. Its images are corrected by Kumagai and Oba's scheme. Charges from 0 to +3 were tried. A learned potential relaxed over 100 starts in a cell, in its voids and its bonds, and at each charge r²SCAN relaxed the lowest few and some others. In cell 1 r²SCAN also started from low sites found there for Ni. In cell 2 r²SCAN also started from low sites found there for Ni and Co. The guest replaces no atom, so a slow reaction with the film could end lower. A charge has values only if r²SCAN leaves no loose electron, hole or spin in the film in at least half of the cells, though the film's own bonds may take up or give a pair of electrons. A level under 0 or over the gap lies in a band. Two of the film's atoms count as bonded up to 0.33 Å over their covalent radii's sum, unless both are Si, Ge, B or P and they share two or more N, O or C neighbours. A bond is listed as broken or made only if their distance also changes by over 0.5 Å, and a metal's contacts with metals, Si or Ge aren't listed.", "stablest_charge_at_mid-gap": {"r²SCAN": "+3", "r²SCAN+rVV10": "+3", "PBEsol": "+3", "HSE06": "+3", "DD-PBE0": "+3"}, "its_mean_energy_of_solution_eV": {"from_its_crystal": {"r²SCAN": -8.71, "r²SCAN+rVV10": -8.84, "PBEsol": -8.49}, "from_the_free_atom": {"r²SCAN": -12.3, "r²SCAN+rVV10": -12.58, "PBEsol": -12.3, "HSE06": -13.13, "DD-PBE0": -13.08}}, "references'_moments_μB": {"the_free_atom": 1.0}, "methods_agree_on": {"the_sign_from_its_crystal": true, "the_sign_from_the_free_atom": true}, "by_charge": {"+3": {"mean_from_its_crystal_eV": {"r²SCAN": -8.71, "r²SCAN+rVV10": -8.84, "PBEsol": -8.49}, "mean_from_the_free_atom_eV": {"r²SCAN": -12.3, "r²SCAN+rVV10": -12.58, "PBEsol": -12.3, "HSE06": -13.13, "DD-PBE0": -13.08}, "r²SCAN_lowest_sites": {"cell 1": {"from_its_crystal_eV": -7.89, "charge_correction_in_that_eV": 1.06, "film's_bonds_changed": {"broken": {"Sn–O": 1}}, "neighbours_Å": "O 1.80, O 1.80, O 1.86, O 1.87, O 2.00", "guest's_Bader_charge_e": 2.59, "cell's_moment_μB": 0, "atoms_within_3.6_Å_of_the_guest_xyz": "O -1.10 0.13 1.42; O 0.72 1.58 0.48; O 0.80 -1.67 0.20; O -1.25 -0.06 -1.39; O 1.28 0.37 -1.49; O 2.17 -0.48 2.03; Sn -0.30 0.94 -2.85; Sn -0.59 2.36 1.78; Sn 2.36 -1.37 -1.32; Sn 2.59 1.81 -0.48; Sn -2.75 -0.93 1.63; O -1.92 2.78 0.31; O 3.54 -0.01 -0.25; Sn 1.48 -2.28 2.31"}, "cell 2": {"from_its_crystal_eV": -9.53, "charge_correction_in_that_eV": 0.64, "film's_bonds_changed": {"broken": {"Sn–O": 20}, "made": {"Sn–O": 15}}, "neighbours_Å": "O 1.79, O 1.84, O 1.85, O 1.89, O 1.92", "guest's_Bader_charge_e": 2.59, "cell's_moment_μB": 0, "atoms_within_3.6_Å_of_the_guest_xyz": "O 0.61 -0.97 -1.38; O 0.37 1.69 -0.63; O 1.71 -0.34 0.62; O -0.45 0.03 1.83; O -1.80 -0.65 -0.08; Sn 1.43 -0.10 2.61; O -0.25 -3.07 -0.04; Sn -2.07 -1.26 2.04; Sn 1.58 -2.75 -0.95; Sn 1.53 2.89 0.57; Sn -2.05 -2.57 -0.77; O -0.16 0.90 -3.26; O 1.77 1.84 2.37; O -2.48 2.24 1.00; Sn 1.37 2.02 -2.53; Sn 3.51 0.08 -0.45; Sn 0.38 -1.05 -3.37"}}}}, "charges_with_no_value": {"0": "In r²SCAN an electron lies in the film, away from the guest, in most or all of the cells.", "+1": "In r²SCAN an electron lies in the film, away from the guest, in most or all of the cells.", "+2": "In r²SCAN an electron lies in the film, away from the guest, in most or all of the cells."}, "notes_on_the_results": {"doubts": ["At charge +3 in cell 2, a site that was lower only by the film's own settling was passed over."]}, "run_times": ["the guest's starting places, by geometry alone, 2 runs: 4 to 5 s each on 4 vCPUs (AMD EPYC).", "relaxations with a learned potential, and not DFT, 16 runs (106 atoms): 6 to 24 s each on one shared H100.", "relaxations at each charge, in r²SCAN at the searches' cutoff, in our DFT code, 2 runs (106 atoms): 710 to 798 s each on 8 vCPUs (AMD EPYC, Intel Xeon).", "relaxations at each charge, in r²SCAN at the searches' cutoff, in our DFT code, 3 runs (106 atoms): 2 to 121 s each on 4 vCPUs (AMD EPYC 9755).", "single points in r²SCAN, then r²SCAN+rVV10, then PBEsol, with the search for lower states, in our DFT code, 4 runs (105 to 106 atoms): 126 to 198 s each on 8 vCPUs (AMD EPYC, AMD EPYC 9755, Intel Xeon).", "single points in HSE06, then DD-PBE0, with the search for lower states, in our DFT code, 3 runs (105 to 106 atoms): 24 to 34 s each on one H200.", "relaxations of the film with the guest taken out, in r²SCAN at the searches' cutoff, in our DFT code, 4 runs (105 atoms): 84 to 270 s each on 4 vCPUs (AMD EPYC, AMD EPYC 9755).", "single points in r²SCAN, with the search for lower states, in our DFT code, 2 runs (105 atoms): 59 to 97 s each on 8 vCPUs (AMD EPYC 9755).", "single points in HSE06, then DD-PBE0, with the search for lower states, in our DFT code (106 atoms): 31 s on one H100.", "the free atom in r²SCAN, in our DFT code (1 atoms): 227 s on 8 vCPUs (AMD EPYC).", "the free atom in r²SCAN+rVV10, in our DFT code (1 atoms): 298 s on 8 vCPUs (AMD EPYC).", "the free atom in PBEsol, in our DFT code (1 atoms): 52 s on 8 vCPUs (AMD EPYC).", "the free atom in HSE06, in our DFT code (1 atoms): 107 s on 8 vCPUs (AMD EPYC).", "the free atom in DD-PBE0, in our DFT code (1 atoms): 117 s on 8 vCPUs (AMD EPYC).", "the guest's own crystal, relaxed in r²SCAN, in our DFT code (1 atoms): 9 s on 8 vCPUs (AMD EPYC).", "the guest's own crystal, relaxed in r²SCAN+rVV10, in our DFT code (1 atoms): 8 s on 8 vCPUs (AMD EPYC).", "the guest's own crystal, relaxed in PBEsol, in our DFT code (1 atoms): 6 s on 8 vCPUs (AMD EPYC)."]}